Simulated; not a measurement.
{"formula": "Y3NiAl", "space_group": "Pnma", "property": "orbital make-up of the electronic states", "method": {"name": "r²SCAN, with Löwdin's projections of the states", "program": "our DFT code", "known_error": "In our tests on 61 crystals, our DFT code and VASP agreed within 0.05 eV on a centre and 1 point on a share nine times in ten, but another choice of orbitals often changes a share by 10 to 60% of itself, and typically moves a centre by 0.1 eV, or by 0.3 for an early metal's d and 0.7 for a metal's p."}, "notes": ["Our DFT code projects the states on free atoms' orbitals, made orthogonal by Löwdin's method, and our own script averages over energy, so counts and shares are approximate.", "A shell's centre is the mean energy of the middle 80% of its filled states, over all its element's atoms, and its marks are the means around their 10% and 90% points. Its count includes its share of the bonds, so a formally empty shell has one too.", "Energies are from the Fermi level, and states are counted down to −12 eV, or −17 for Y 4d and Al 3p. A shell may have gaps between its marks, so its centre is a mean and needn't be a level. Weight in a distant band can pull a mark far out, and the centre too.", "Densities of states are of both spins, and are converged to about 5%, except beside narrow peaks and in dips. Those at the Fermi level are averaged over about 0.1 eV, so beside a steep edge they take in its tail.", "The rest of the states lies in shells that aren't named, such as most elements' outer s, or in no orbital, as between the atoms. Most metals' empty p shells aren't projected on, so their neighbours' counts and shares take in part of that weight.", "The d shell of Y is wide enough to take in part of the neighbours' states, so its weight in the filled states and at the Fermi level can be too high."], "values": {"filled_shells": {"Y 4d": {"electrons_per_atom": 2.1, "centre_eV": -1.38, "lower_mark_eV": -3.6, "upper_mark_eV": -0.2}, "Ni 3d": {"electrons_per_atom": 8.9, "centre_eV": -2.08, "lower_mark_eV": -2.7, "upper_mark_eV": -1.2}, "Al 3p": {"electrons_per_atom": 2.4, "centre_eV": -2.18, "lower_mark_eV": -4.1, "upper_mark_eV": -0.4}}, "states_at_the_fermi_level_per_eV_per_atom": 0.82, "mean_states_per_eV_per_atom_in_ranges_from_the_fermi_level": {"−1.5 to 0 eV": 0.85, "−0.3 to 0 eV": 0.9, "0 to 0.3 eV": 0.73, "0 to 1.5 eV": 0.95}, "shares_at_the_fermi_level_percent": {"Y 4d": 62, "Al 3p": 13, "Ni 3d": 11, "the rest": 14}, "states_at_the_fermi_level_per_eV_per_atom_of_its_element": {"Y 4d": 0.85, "Ni 3d": 0.43, "Al 3p": 0.54}}, "structure": {"cell": {"a": 11.458, "b": 3.785, "c": 11.314}, "sites": [["Y", "4c", 0.0362, 0.25, 0.119], ["Y", "4c", 0.3131, 0.25, 0.197], ["Y", "4c", 0.4193, 0.25, 0.884], ["Ni", "4c", 0.1457, 0.25, 0.8855], ["Al", "4c", 0.2724, 0.25, 0.4902]], "relaxed_in": "r²SCAN", "starting_structure": "a calculated one from the Alexandria database"}, "ground_state": {"method": "r²SCAN", "program": "our DFT code", "energy_above_hull_meV_per_atom": 69, "magnetic_order": "none"}, "notes_on_the_results": {"notes": ["Within 1.5 eV of the Fermi level the density of states, per eV and atom and averaged over about 0.1 eV, is highest (1.34) at +0.75 eV. Within 1.5 eV of the Fermi level it is lowest (0.39) at −1.30 eV."]}, "run_times": {"this_property": ["Our DFT code, r²SCAN single point with density of states (20 atoms, 108 k-points, 612-point k-mesh for the density of states): 2.8 min on 16 vCPUs (Intel Xeon)."]}}